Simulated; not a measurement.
{"formula": "C17H17NO4Zn", "space_group": "C2", "property": "point defect", "of": {"defect": "H vacancy", "site": ["H", "4c", 0.1065, 0.9314, 0.6452]}, "method": {"name": "r²SCAN+rVV10 supercell at one k-point, searched from several starting structures in PBEsol, corrected for its size, and set against HSE06's band edges", "program": "VASP 6.6.1, with our DFT code for the band edges and the permittivity, and pydefect 0.10.1 for the correction"}, "notes": ["The remaining notes are on the crystal's structure and ground state.", "The gap in r²SCAN+rVV10 is typically 20 to 30% too narrow, by our tests."], "caution": "Some of these results are doubtful; see the notes after them.", "values": {"stable_charges": null, "transition_levels": null, "formation_energy_with_fermi_level_at_valence_band_top_eV": null, "formation_energy_with_fermi_level_in_mid_gap_eV": null}, "structure": {"cell": {"a": 32.761, "b": 6.404, "c": 7.316, "beta": 90.54}, "sites": [["N", "4c", 0.1713, -0.0063, 0.1531], ["H", "4c", -0.0089, 0.7253, 0.2815], ["H", "4c", 0.0201, 0.0431, 0.1388], ["H", "4c", 0.0181, 0.3895, 0.7997], ["H", "4c", 0.0361, 0.064, 0.634], ["H", "4c", 0.038, 0.46, 0.4181], ["H", "4c", 0.072, 0.5922, 0.9595], ["H", "4c", 0.0937, 0.0997, 0.1354], ["H", "4c", 0.1065, 0.9314, 0.6452], ["H", "4c", 0.1123, 0.515, 0.4131], ["H", "4c", 0.1435, 0.4611, 0.9633], ["H", "4c", 0.1456, 0.813, 0.9369], ["H", "4c", 0.1568, 0.1338, 0.1605], ["H", "4c", 0.1623, 0.9002, 0.422], ["H", "4c", 0.17, 0.6964, 0.2669], ["H", "4c", 0.1818, 0.0299, 0.695], ["H", "4c", 0.1941, 0.2114, 0.8677], ["H", "4c", 0.2026, 0.5557, 0.514], ["Zn", "4c", 0.2328, 0.0557, 0.2352], ["C", "4c", 0.0239, 0.7485, 0.279], ["C", "4c", 0.0401, 0.927, 0.1997], ["C", "4c", 0.0494, 0.3346, 0.7994], ["C", "4c", 0.0501, 0.6005, 0.3557], ["C", "4c", 0.0593, 0.1509, 0.7083], ["C", "4c", 0.0821, 0.9585, 0.198], ["C", "4c", 0.0796, 0.4479, 0.8897], ["C", "4c", 0.0921, 0.6313, 0.3529], ["C", "4c", 0.0992, 0.0775, 0.7128], ["C", "4c", 0.1085, 0.8112, 0.2742], ["C", "4c", 0.1196, 0.3744, 0.8926], ["C", "4c", 0.1297, 0.187, 0.8067], ["C", "4c", 0.1541, 0.8453, 0.2847], ["C", "4c", 0.1716, 0.0945, 0.8252], ["C", "4c", 0.1718, 0.9145, 0.9654], ["C", "4c", 0.2106, 0.7873, 0.9394], ["C", "4c", 0.2212, 0.4267, 0.4618], ["O", "4c", 0.207, 0.3258, 0.3283], ["O", "4c", 0.2103, 0.6599, 0.8086], ["O", "4c", 0.2409, 0.8207, 0.0415], ["O", "4c", 0.2451, 0.8898, 0.4597]], "relaxed_in": "r²SCAN+rVV10", "starting_structure": "a measured one from the Crystallography Open Database"}, "ground_state": {"method": "r²SCAN+rVV10", "program": "our DFT code", "energy_above_hull_meV_per_atom": 150, "magnetic_order": "none"}, "notes_on_the_results": {"notes": ["Charges from +3 to −1 were calculated, in a supercell of 160 atoms whose images lie 9.7 Å apart. There, at one mean-value k-point, away from Γ, VASP relaxed ten defect structures with PBEsol, and then, with r²SCAN+rVV10, the best at each charge that the defect held. A relaxation stops, often at its first step in the second functional, once it is predicted to gain under 4 meV more in the first or 8 meV in the second, and that gain is counted. One that runs out of steps may have up to 50 meV left. The size correction (after Kumagai and Oba) uses a static permittivity of 3.2 to 3.5 by axis. Of two sites it is on the one that is lowest at a charge of +1, by 0.01 eV in PBEsol. Its other charges were started only there, and on another site its levels may differ. Of the 17 sites that H has, only three were calculated.", "The band edges are HSE06's, by our DFT code, 5.1 eV apart. Aligned by the mean electrostatic potential, HSE06's valence-band top lies 0.84 eV below r²SCAN+rVV10's, and its conduction-band bottom 0.41 eV above r²SCAN+rVV10's, whose gap is 3.90 eV with the supercell's settings. Unless it is said below, a deep level stays put while those edges move, so its depth changes by that edge's shift.", "The defect's levels aren't settled, since at a charge of +3 and +2 a run didn't finish or didn't settle.", "The study goes on without counting those runs of the defect, so none of the numbers below is settled. That leaves no calculated state at a charge of +3 and +2, though one there may be stable. It may lie far lower, so any formation energy below may be far too high, and any charge beyond those that were calculated is a guess. As the Fermi level rises through the gap, the defect's charge goes from +1 to 0, then −1. (+1/0) lies 0.02 eV above the valence-band top and 5.13 eV below the conduction-band bottom. (0/−1) lies 4.03 eV above the valence-band top and 1.11 eV below the conduction-band bottom.", "At a charge of +1, its nearest C (at first 1.09 Å away) moves about 0.25 Å outwards. At a charge of 0, with one unpaired electron and 72% of the atoms' spin on one C, its nearest C (at first 1.09 Å away) moves by under 0.05 Å on average. At a charge of −1, its nearest C (at first 1.09 Å away) moves about 0.15 Å inwards.", "Formation energy, not settled: 2.28 eV with the Fermi level in mid-gap (2.27 eV at the valence-band top and 1.17 eV at the conduction-band bottom), with a chemical potential, counted from the element at 0 K, of −0.32 eV for H, in equilibrium with elemental C, solid CH₄ from the Materials Project, solid H₂O from the Materials Project and solid NH₃·H₂O. By these energies the crystal can't form from H₂, N₂ and O₂ at 1000 K and 1 bar (−0.71 eV for H, −1.03 eV for N and −1.10 eV for O), so, of the growths that its competing phases allow, the one that needs the least of those gases is taken, whether or not it is the best. These energies put the crystal 150 meV per atom above its competing phases of other formulas, so it is taken as level with them, which narrows the chemical potentials' range or fixes them.", "At a charge of −1 the defect can capture a hole from the valence-band top, which frees 4.03 eV. Its luminescence isn't settled, since its levels aren't, so these numbers are only for information. The atoms then move, by 2.1 amu^½ Å in mass-weighted distance, and give 0.63 eV to phonons, so the emission peaks at 3.40 eV. Of that relaxation, 0.14 eV is the correction for the cell's size, mostly for the ions' polarisation beyond it. The motion and its forces are only those within the cell. By the forces that set off that motion, the phonons' mean energy is 111 meV, and so the Huang–Rhys factor is 5.7. That makes the band 0.62 eV wide at half its height in the cold, and 0.63 eV at 300 K. The two states' parabolas cross 4.6 eV up, which is the classical barrier to capture without light. Any error in HSE06's gap passes into these energies.", "At a charge of +3 and +2 at least one starting structure didn't settle, or rearranged the whole cell, and is left out. It didn't settle on every site, so a lower one may have been missed. (+1/0) lies inside r²SCAN+rVV10's own valence band, and is in the gap only if it really stays put while that edge moves to HSE06's.", "The remaining notes are on the crystal's structure and ground state.", "Its volume ends 6% smaller than in the measured structure from which it began. The calculation leaves out thermal and zero-point expansion."], "on_the_method": {"known_error": "This sort of defect wasn't checked systematically, but donors' levels deeper than 0.1 eV were 0.4 eV from measured ones on average, and anion vacancies' 0.6 eV; formation energies were 0.5 eV off for Schottky and Frenkel pairs, nearly all in halides, and a like calculation of neutral oxygen vacancies was 0.8 eV off."}}, "run_times": {"this_property": ["Our DFT code, r²SCAN single point, 2 runs (80 atoms): 13 s (20 k-points) and 25 s (60 k-points) on 16 vCPUs (AMD EPYC).", "Our DFT code, r²SCAN single point with band energies, 3 runs (80 atoms): from 18 s (20 k-points, bands at 10 k-points) to 29 s (20 k-points, bands at 37 k-points) on 16 vCPUs, summing to 71 s.", "Our DFT code, HSE06 single point with band energies (80 atoms, 9 k-points, bands at 2 k-points): 5.7 min on 16 vCPUs (Intel Xeon).", "Our DFT code, r²SCAN DFPT Γ-point phonons, permittivity and Born charges with their ground state (80 atoms, 20 k-points, further k-points of its own for the field's response): 20 min on 16 vCPUs (Intel Xeon).", "pydefect, finite-size charge corrections, 7 runs: 2 to 4 s each on 4 vCPUs, summing to 17 s.", "Its runs, timed or not, include those on the perfect crystal, and any on an element, but not those behind its hull of competing phases."]}}